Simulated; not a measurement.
{"formula": "SrRh2GeP", "space_group": "I4mm", "property": "electric field gradients and quadrupole couplings", "method": {"name": "r²SCAN", "program": "dft", "known_error": "In our tests on 74 crystals, 83 quadrupole couplings of various elements lay typically 10% from the measured ones, and within 25% four times in five, though small ones can be far off."}, "notes": ["The gradients are for atoms at rest. Vzz is the tensor's principal value of largest size. A coupling is the size of eQVzz/h, for the isotope's tabulated quadrupole moment Q (Stone, IAEA, INDC(NDS)-0833, 2021)."], "caution": "Some of these results are doubtful; see the notes after them.", "values": {"sites": {"Sr": {"Vzz_1e21_V_per_m2": -3.17, "asymmetry": 0.0, "isotope": "87Sr", "quadrupole_coupling_size_MHz": 23.4, "highest_NQR_line_MHz": 3.9}, "Rh": {"Vzz_1e21_V_per_m2": -0.9, "asymmetry": 0.71}, "Ge": {"Vzz_1e21_V_per_m2": -0.26, "asymmetry": 0.0, "Vzz_axis": "along c", "isotope": "73Ge", "quadrupole_coupling_size_MHz": 1.23, "highest_NQR_line_MHz": 0.206}, "P": {"Vzz_1e21_V_per_m2": -0.78, "asymmetry": 0.0}}}, "structure": {"cell": {"a": 4.009, "c": 11.915}, "sites": [["Sr", "2a", 0, 0, 0], ["Rh", "4b", 0, 0.5, 0.2364], ["Ge", "2a", 0, 0, 0.3555], ["P", "2a", 0, 0, 0.6382]], "relaxed_in": "r²SCAN", "starting_structure": "a calculated one from the Open Quantum Materials Database"}, "ground_state": {"method": "r²SCAN", "program": "dft", "energy_above_hull_meV_per_atom": 19, "magnetic_order": "none"}, "notes_on_the_results": {"notes": ["At Ge, a coarser mesh of k-points changes the gradient by 25%.", "By Löwdin's projections, Ge's p orbital along the axis of Vzz holds 0.93 electrons, and the two across it 0.95 each on average. These counts move charge from anions to cations, so they compare only between sites with like neighbours, and to about 0.03 electron. In our tests an imbalance of under 0.2 electron followed the gradient poorly.", "At Sr, Rh and P, a coarser mesh of k-points may change the gradient by up to a quarter, or by 0.04 × 10²¹ V/m² where it is small."]}, "run_times": {"this_property": ["r²SCAN single point with electric field gradients, 2 runs (5 atoms): 26 s (1,944 k-points) and 45 s (4,000 k-points) on 4 vCPUs (AMD EPYC).", "r²SCAN single point (5 atoms, 864 k-points): 20 s on 4 vCPUs (AMD EPYC).", "Together these used 6.1 vCPU-minutes."]}}